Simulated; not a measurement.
{"formula": "RhPtZnGa", "space_group": "F-43m", "property": "plasma frequency and Fermi velocity", "method": {"name": "r²SCAN", "program": "The DFT code and BoltzTraP2 26.3.1", "known_error": "In our tests on 28 metals, its plasma frequencies missed the measured ones by 13% in the median and were mostly too high, most of all in the magnets Fe and FeSn, at 1.7 and 2.6 times the measured."}, "notes": ["BoltzTraP2 interpolated the bands from 120 irreducible k-points. The sums over the Fermi surface are at 300 K, without spin–orbit coupling. The plasma frequency is Drude's, unscreened. All electrons are taken to have one mean free path λ, which isn't calculated. Correlations that make electrons heavier are left out."], "structure": {"cell": {"a": 6.049}, "sites": [["Rh", "4a", 0, 0, 0], ["Pt", "4b", 0.5, 0.5, 0.5], ["Zn", "4c", 0.25, 0.25, 0.25], ["Ga", "4d", 0.75, 0.75, 0.75]], "relaxed_in": "r²SCAN", "starting_structure": "a calculated one from the Alexandria database"}, "values": {"plasma_frequency_eV": 5.72, "rms_fermi_velocity_1e5_m_per_s": 4.94, "resistivity_times_mean_free_path_1e-16_ohm_m2": 11.0}, "ground_state": {"method": "r²SCAN", "program": "dft", "energy_above_hull_meV_per_atom": 53, "magnetic_order": "none"}, "notes_on_the_results": {"notes": ["On their own k-mesh, these sums have 0.71 states per eV and atom at the Fermi level."]}, "run_times": {"this_property": ["r²SCAN single point with band energies, 3 runs (4 atoms, 9×9×9 k-mesh): from 9 s (bands at 56 k-points) to 19 s (bands at 320 k-points) on 4 vCPUs (Intel Xeon), summing to 41 s.", "BoltzTraP2, band interpolation and Boltzmann transport, 2 runs (4 atoms, 3 bands): 8 s (56 irreducible k-points) and 11 s (120 irreducible k-points) on 4 vCPUs (Intel Xeon).", "Together these used 4.0 vCPU-minutes."]}}